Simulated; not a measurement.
{"material": "amorphous Zr₆₃N₃₇", "nominal_atomic_percent": {"N": 37.0, "Zr": 63.0}, "how_its_cells_were_made": "The learned potential PET-MAD-S 1.6 cooled 6 melts of about 100 atoms (starting temperature 3500 to 4100 K) at 240 to 760 K/ps, with its pressure corrected to DFT's, to 45% of their starting temperature, and then to 300 K in a few ps. VASP, in r²SCAN at one k-point, without spin, then relaxed each glass's atoms and volume at 0 K. Springs keep nitrogen atoms from pairing while a cell is hot, so a real melt might lose that nitrogen as gas. So fast a quench leaves more disorder than a real glass has, and the composition may really crystallise or unmix.", "cell": "Number 1 of 5. One cell's values scatter about the glass's.", "atoms_in_the_cell": {"N": 38, "Zr": 64}, "structure": {"method": "A learned potential's quench, relaxed in r²SCAN by VASP.", "cubic_cell_side_angstrom": 11.746, "positions_angstrom": {"N": [[6.23, 11.49, 5.19], [3.48, 2.85, 4.37], [5.03, 7.6, 6.95], [3.54, 6.2, 2.99], [8.68, 10.31, 3.33], [7.63, 1.2, 8.81], [6.92, 8.95, 1.71], [8.39, 4.52, 11.25], [6.63, 4.23, 4.86], [2.01, 2.26, 9.91], [0.67, 5.69, 2.78], [1.38, 9.29, 10.16], [8.35, 0.65, 1.02], [9.72, 7.09, 3.6], [7.45, 8.55, 5.81], [5.26, 0.02, 0.18], [0.04, 8.47, 2.05], [4.51, 8.65, 10.03], [6.71, 6.41, 3.07], [11.53, 1.53, 6.61], [7.14, 7.53, 10.53], [0.1, 11.1, 3.81], [9.77, 10.63, 7.32], [6.43, 10.55, 9.48], [9.57, 5.18, 5.73], [10.04, 10.07, 10.64], [2.3, 1.02, 0.69], [11.14, 7.1, 11.3], [5.17, 1.88, 6.78], [0.49, 4.93, 9.06], [10.97, 7.83, 8.31], [4.8, 3.05, 1.37], [2.7, 6.39, 10.99], [9.81, 3.25, 7.71], [10.89, 1.78, 1.46], [2.89, 9.05, 6.07], [9.27, 0.95, 5.11], [5.29, 4.64, 9.85]], "Zr": [[4.72, 3.78, 5.87], [3.5, 7.06, 5.28], [9.35, 7.94, 10.23], [4.74, 5.68, 7.93], [2.28, 4.69, 4.06], [7.51, 5.58, 9.51], [0.81, 7.11, 9.7], [7.04, 0.69, 10.87], [2.39, 5.41, 1.11], [10.72, 6.69, 1.69], [9.52, 0.61, 3.0], [2.88, 8.58, 11.52], [9.35, 8.41, 6.93], [0.65, 0.3, 1.99], [1.71, 5.13, 7.09], [5.32, 4.67, 2.92], [11.23, 6.03, 4.71], [4.99, 7.85, 2.53], [3.98, 1.88, 11.27], [5.22, 9.47, 5.67], [6.1, 9.36, 11.51], [8.55, 10.72, 9.16], [5.92, 2.86, 8.73], [2.2, 10.27, 4.28], [3.05, 2.26, 2.38], [1.51, 2.12, 5.45], [7.91, 8.21, 3.6], [0.18, 2.63, 8.48], [8.85, 2.89, 9.65], [8.45, 5.06, 3.71], [6.39, 6.57, 5.5], [6.39, 1.51, 1.82], [11.32, 11.31, 5.89], [0.81, 8.14, 6.39], [11.45, 9.9, 8.83], [11.64, 3.61, 2.59], [1.81, 7.67, 2.78], [7.95, 4.26, 6.74], [10.37, 3.02, 5.42], [7.46, 6.51, 0.84], [6.42, 8.49, 8.49], [4.34, 0.84, 4.97], [9.01, 3.1, 1.1], [7.24, 1.97, 4.89], [10.26, 0.55, 11.4], [8.7, 10.07, 0.99], [6.11, 0.08, 7.54], [6.27, 3.89, 11.69], [6.38, 10.79, 3.11], [0.83, 2.62, 11.75], [10.7, 9.25, 3.63], [3.33, 8.31, 8.21], [3.27, 1.77, 8.15], [11.67, 9.31, 0.19], [10.6, 5.03, 10.85], [4.94, 6.59, 10.73], [4.34, 10.88, 9.78], [1.68, 11.68, 10.52], [8.22, 10.69, 5.52], [3.65, 11.09, 1.35], [9.23, 1.17, 7.3], [10.51, 5.55, 7.79], [2.49, 10.89, 7.13], [2.55, 4.49, 9.86]]}}, "density": {"method": "The volume that VASP's r²SCAN gave after the learned potential's quench.", "known_error": "Against 31 measured amorphous metals it was 3% high on average, and its root-mean-square error in a change was 9%.", "g_per_cm3": 6.53}, "resistivity": {"method": "Calculated by the Kubo–Greenwood formula, in r²SCAN without spin, by our plane-wave PAW DFT code, at 500 eV on a shifted 3×3×3 mesh. The formula's delta function is broadened to a half-width of 0.1 eV at 1/e of its height. The conductivity is averaged over the axes. The structure is VASP's relaxed one, with no thermal motion, so the temperature enters only by the Fermi function. Spin–orbit coupling, localisation beyond the cell, and a real sample's impurities, voids and surfaces are left out.", "known_error": "It narrowly missed our bar on 93 measured amorphous metals with under 40% of Mn, Fe and Co. It was about 10% low on average, and the root-mean-square error of the logarithm was 26% (32% among films), against 53% for one constant. By a split made afterwards, the 71 that are based on transition metals give 21% against 28%, with 83% of clearly different pairs in the right order, where our bar is 85%. All ten that measure over 300 µΩ cm came out at 0.4 to 0.7 of that. Only one of the 93 held nitrogen, and none was a boride or phosphide of an early transition metal.", "at_300_k_microohm_cm": 278.0, "at_other_broadenings_microohm_cm": {"0.05 eV": 303.0, "0.2 eV": 272.0, "0.4 eV": 248.0}, "notes_on_the_results": {"cautions": ["The ten checked alloys that were calculated at over 200 µΩ cm came out at 0.5 to 1.4 of their measured values, and mostly too low."]}}, "density_of_states": {"method": "Our sums over the same levels, in r²SCAN without spin, by our plane-wave PAW DFT code, each broadened by exp(−x²/s²) with s = 0.15 eV, and counting both spins.", "known_error": "It wasn't checked against measurements. A measured Sommerfeld coefficient is larger than the bare one, by the electrons' coupling to vibrations and spins.", "at_the_fermi_level_per_ev_and_atom": 0.46}, "run_times": ["r²SCAN ground state and Kubo–Greenwood sums in our DFT code (102 atoms): 178 s on 16 vCPUs (AMD EPYC)."]}